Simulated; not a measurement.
{"series": "Core levels of the products of the adsorption of MeSO3H on Ru(0001)", "what_changes": "how the surface is ended", "about": "These values are gathered from the members' own records, and the series may have further members that aren't given here. A pair of members is compared in the methods that have both. The methods disagree on it if two put it in opposite orders, each by more than any stated margin, and it's otherwise too close to tell if one is within that margin. Signs are counted likewise. A percentage is null where the mean size is within the margin. Agreement between methods doesn't show that they're right.", "quantities": [{"quantity": "S 2p3/2 binding energy from the Fermi level, in eV", "methods_and_checks": ["Plane-wave PAW DFT in VASP 6.6.1, as the difference of total energies with and without a core hole, corrected on a surface for the hole's periodic images. Each functional takes the same structure, which r²SCAN+rVV10 in our DFT code relaxed, mostly from a learned potential's proposal. Each element's binding energies are tied to one measured line, so the functionals' agreement on their size shows little, and it's their changes between members that test them. The runs have a frozen core, and on our test molecules r²SCAN's 2p shifts of Al, Si, P and S were on average 6 to 7% larger than all-electron PySCF's, by up to 0.6 eV, and some metals' were off by as large a share or more. A small shift whose initial- and final-state parts nearly cancel can be off by a larger one. A member with unlike atoms of an element gives the sort that its note names. Unless the quantity names an element, that atom can be of another element from one member to the next, as the one that binds comes first. Outside metals each face has its own zero, its vacuum level, so a change of binding energy between faces includes that of their potentials, and spectra wouldn't show it as it stands. Members can differ in their site and coverage, and their own records have the known errors."], "members": [{"member": "bare Ru(0001)", "note": "2p3/2 of S in CH3O2S, bonded to 2 O and C, and to Ru of the surface; its sort is unchecked against measurements", "r²SCAN": 166.25, "RPBE": 166.14, "PBEsol": 166.1}, {"member": "Ru(0001), with a quarter layer of O in hcp hollows (2×2)", "note": "2p3/2 of S in CH3O3S, bonded to 3 O and C; its sort is unchecked against measurements", "r²SCAN": 168.51, "RPBE": 168.23, "PBEsol": 168.11}], "agreement": {"margin": 0.1, "all methods": {"on_each_member's_sign": {"agree": 2, "disagree": 0}, "on_each_pair's_order": {"agree": 1, "disagree": 0}}, "RPBE against r²SCAN": {"on_each_member's_sign": {"agree": 2, "disagree": 0}, "on_each_pair's_order": {"agree": 1, "disagree": 0}, "mean_difference": -0.195, "mean_absolute_difference_as_percent_of_the_mean_size": 0.1, "mean_absolute_difference_in_changes_between_members_as_percent_of_their_mean_size": 7.5}, "PBEsol against r²SCAN": {"on_each_member's_sign": {"agree": 2, "disagree": 0}, "on_each_pair's_order": {"agree": 1, "disagree": 0}, "mean_difference": -0.275, "mean_absolute_difference_as_percent_of_the_mean_size": 0.2, "mean_absolute_difference_in_changes_between_members_as_percent_of_their_mean_size": 11.1}}}, {"quantity": "shift from free MeSO3H's S bonded to 3 O and C, in eV", "methods_and_checks": ["Plane-wave PAW DFT in VASP 6.6.1, as the difference of total energies with and without a core hole, corrected on a surface for the hole's periodic images. Each functional takes the same structure, which r²SCAN+rVV10 in our DFT code relaxed, mostly from a learned potential's proposal. Each element's binding energies are tied to one measured line, so the functionals' agreement on their size shows little, and it's their changes between members that test them. The runs have a frozen core, and on our test molecules r²SCAN's 2p shifts of Al, Si, P and S were on average 6 to 7% larger than all-electron PySCF's, by up to 0.6 eV, and some metals' were off by as large a share or more. A small shift whose initial- and final-state parts nearly cancel can be off by a larger one. A member with unlike atoms of an element gives the sort that its note names. Unless the quantity names an element, that atom can be of another element from one member to the next, as the one that binds comes first. Outside metals each face has its own zero, its vacuum level, so a change of binding energy between faces includes that of their potentials, and spectra wouldn't show it as it stands. Members can differ in their site and coverage, and their own records have the known errors."], "members": [{"member": "bare Ru(0001)", "note": "2p3/2 of S in CH3O2S, bonded to 2 O and C, and to Ru of the surface; counted from free MeSO3H's S bonded to 3 O and C; its sort is unchecked against measurements", "r²SCAN": -3.56, "RPBE": -3.52, "PBEsol": -3.27}, {"member": "Ru(0001), with a quarter layer of O in hcp hollows (2×2)", "note": "2p3/2 of S in CH3O3S, bonded to 3 O and C; counted from free MeSO3H's S bonded to 3 O and C; its sort is unchecked against measurements", "r²SCAN": -1.15, "RPBE": -1.27, "PBEsol": -1.14}], "agreement": {"margin": 0.1, "all methods": {"on_each_member's_sign": {"agree": 2, "disagree": 0}, "on_each_pair's_order": {"agree": 1, "disagree": 0}}, "RPBE against r²SCAN": {"on_each_member's_sign": {"agree": 2, "disagree": 0}, "on_each_pair's_order": {"agree": 1, "disagree": 0}, "mean_difference": -0.04, "mean_absolute_difference_as_percent_of_the_mean_size": 3.4, "mean_absolute_difference_in_changes_between_members_as_percent_of_their_mean_size": 6.6}, "PBEsol against r²SCAN": {"on_each_member's_sign": {"agree": 2, "disagree": 0}, "on_each_pair's_order": {"agree": 1, "disagree": 0}, "mean_difference": 0.15, "mean_absolute_difference_as_percent_of_the_mean_size": 6.4, "mean_absolute_difference_in_changes_between_members_as_percent_of_their_mean_size": 11.6}}}, {"quantity": "O 1s binding energy from the Fermi level, in eV", "methods_and_checks": ["Plane-wave PAW DFT in VASP 6.6.1, as the difference of total energies with and without a core hole, corrected on a surface for the hole's periodic images. Each functional takes the same structure, which r²SCAN+rVV10 in our DFT code relaxed, mostly from a learned potential's proposal. Each element's binding energies are tied to one measured line, so the functionals' agreement on their size shows little, and it's their changes between members that test them. The runs have a frozen core, and on our test molecules r²SCAN's 2p shifts of Al, Si, P and S were on average 6 to 7% larger than all-electron PySCF's, by up to 0.6 eV, and some metals' were off by as large a share or more. A small shift whose initial- and final-state parts nearly cancel can be off by a larger one. A member with unlike atoms of an element gives the sort that its note names. Unless the quantity names an element, that atom can be of another element from one member to the next, as the one that binds comes first. Outside metals each face has its own zero, its vacuum level, so a change of binding energy between faces includes that of their potentials, and spectra wouldn't show it as it stands. Members can differ in their site and coverage, and their own records have the known errors."], "members": [{"member": "bare Ru(0001)", "note": "1s of O in OH, bonded to H, and to 3 Ru of the surface; its sort is unchecked against measurements", "r²SCAN": 531.4, "RPBE": 531.41, "PBEsol": 531.57}, {"member": "Ru(0001), with a quarter layer of O in hcp hollows (2×2)", "note": "1s of O in CH3O3S, bonded to S, and to Ru of the surface; its sort is unchecked against measurements", "r²SCAN": 532.2, "RPBE": 532.12, "PBEsol": 532.22}]}, {"quantity": "C 1s binding energy from the Fermi level, in eV", "methods_and_checks": ["Plane-wave PAW DFT in VASP 6.6.1, as the difference of total energies with and without a core hole, corrected on a surface for the hole's periodic images. Each functional takes the same structure, which r²SCAN+rVV10 in our DFT code relaxed, mostly from a learned potential's proposal. Each element's binding energies are tied to one measured line, so the functionals' agreement on their size shows little, and it's their changes between members that test them. The runs have a frozen core, and on our test molecules r²SCAN's 2p shifts of Al, Si, P and S were on average 6 to 7% larger than all-electron PySCF's, by up to 0.6 eV, and some metals' were off by as large a share or more. A small shift whose initial- and final-state parts nearly cancel can be off by a larger one. A member with unlike atoms of an element gives the sort that its note names. Unless the quantity names an element, that atom can be of another element from one member to the next, as the one that binds comes first. Outside metals each face has its own zero, its vacuum level, so a change of binding energy between faces includes that of their potentials, and spectra wouldn't show it as it stands. Members can differ in their site and coverage, and their own records have the known errors."], "members": [{"member": "bare Ru(0001)", "note": "1s of C in CH3O2S, bonded to 3 H and S; its sort is unchecked against measurements", "r²SCAN": 285.18, "RPBE": 285.2, "PBEsol": 285.17}, {"member": "Ru(0001), with a quarter layer of O in hcp hollows (2×2)", "note": "1s of C in CH3O3S, bonded to 3 H and S; its own record has a doubt; its sort is unchecked against measurements. With a hole in every cell the work function is under 2 eV, so the species probably draws too many electrons.", "r²SCAN": 286.45, "RPBE": 286.41, "PBEsol": 286.32}], "agreement": {"margin": 0.1, "all methods": {"on_each_member's_sign": {"agree": 2, "disagree": 0}, "on_each_pair's_order": {"agree": 1, "disagree": 0}}, "RPBE against r²SCAN": {"on_each_member's_sign": {"agree": 2, "disagree": 0}, "on_each_pair's_order": {"agree": 1, "disagree": 0}, "mean_difference": -0.01, "mean_absolute_difference_as_percent_of_the_mean_size": 0.0, "mean_absolute_difference_in_changes_between_members_as_percent_of_their_mean_size": 4.7}, "PBEsol against r²SCAN": {"on_each_member's_sign": {"agree": 2, "disagree": 0}, "on_each_pair's_order": {"agree": 1, "disagree": 0}, "mean_difference": -0.07, "mean_absolute_difference_as_percent_of_the_mean_size": 0.0, "mean_absolute_difference_in_changes_between_members_as_percent_of_their_mean_size": 9.4}}}, {"quantity": "shift from free MeSO3H's C bonded to 3 H and S, in eV", "methods_and_checks": ["Plane-wave PAW DFT in VASP 6.6.1, as the difference of total energies with and without a core hole, corrected on a surface for the hole's periodic images. Each functional takes the same structure, which r²SCAN+rVV10 in our DFT code relaxed, mostly from a learned potential's proposal. Each element's binding energies are tied to one measured line, so the functionals' agreement on their size shows little, and it's their changes between members that test them. The runs have a frozen core, and on our test molecules r²SCAN's 2p shifts of Al, Si, P and S were on average 6 to 7% larger than all-electron PySCF's, by up to 0.6 eV, and some metals' were off by as large a share or more. A small shift whose initial- and final-state parts nearly cancel can be off by a larger one. A member with unlike atoms of an element gives the sort that its note names. Unless the quantity names an element, that atom can be of another element from one member to the next, as the one that binds comes first. Outside metals each face has its own zero, its vacuum level, so a change of binding energy between faces includes that of their potentials, and spectra wouldn't show it as it stands. Members can differ in their site and coverage, and their own records have the known errors."], "members": [{"member": "bare Ru(0001)", "note": "1s of C in CH3O2S, bonded to 3 H and S; counted from free MeSO3H's C bonded to 3 H and S; its sort is unchecked against measurements", "r²SCAN": -1.9, "RPBE": -1.95, "PBEsol": -1.76}, {"member": "Ru(0001), with a quarter layer of O in hcp hollows (2×2)", "note": "1s of C in CH3O3S, bonded to 3 H and S; counted from free MeSO3H's C bonded to 3 H and S; its own record has a doubt; its sort is unchecked against measurements. With a hole in every cell the work function is under 2 eV, so the species probably draws too many electrons.", "r²SCAN": -0.47, "RPBE": -0.58, "PBEsol": -0.48}], "agreement": {"margin": 0.1, "all methods": {"on_each_member's_sign": {"agree": 2, "disagree": 0}, "on_each_pair's_order": {"agree": 1, "disagree": 0}}, "RPBE against r²SCAN": {"on_each_member's_sign": {"agree": 2, "disagree": 0}, "on_each_pair's_order": {"agree": 1, "disagree": 0}, "mean_difference": -0.08, "mean_absolute_difference_as_percent_of_the_mean_size": 6.8, "mean_absolute_difference_in_changes_between_members_as_percent_of_their_mean_size": 4.2}, "PBEsol against r²SCAN": {"on_each_member's_sign": {"agree": 2, "disagree": 0}, "on_each_pair's_order": {"agree": 1, "disagree": 0}, "mean_difference": 0.065, "mean_absolute_difference_as_percent_of_the_mean_size": 6.3, "mean_absolute_difference_in_changes_between_members_as_percent_of_their_mean_size": 10.5}}}, {"quantity": "shift from free MeSO3H's O bonded to S, in eV", "methods_and_checks": ["Plane-wave PAW DFT in VASP 6.6.1, as the difference of total energies with and without a core hole, corrected on a surface for the hole's periodic images. Each functional takes the same structure, which r²SCAN+rVV10 in our DFT code relaxed, mostly from a learned potential's proposal. Each element's binding energies are tied to one measured line, so the functionals' agreement on their size shows little, and it's their changes between members that test them. The runs have a frozen core, and on our test molecules r²SCAN's 2p shifts of Al, Si, P and S were on average 6 to 7% larger than all-electron PySCF's, by up to 0.6 eV, and some metals' were off by as large a share or more. A small shift whose initial- and final-state parts nearly cancel can be off by a larger one. A member with unlike atoms of an element gives the sort that its note names. Unless the quantity names an element, that atom can be of another element from one member to the next, as the one that binds comes first. Outside metals each face has its own zero, its vacuum level, so a change of binding energy between faces includes that of their potentials, and spectra wouldn't show it as it stands. Members can differ in their site and coverage, and their own records have the known errors."], "members": [{"member": "bare Ru(0001)", "note": "1s of O in CH3O2S, bonded to S, and to Ru of the surface; counted from free MeSO3H's O bonded to S; its sort is unchecked against measurements", "r²SCAN": -2.47, "RPBE": -2.54, "PBEsol": -2.3}, {"member": "Ru(0001), with a quarter layer of O in hcp hollows (2×2)", "note": "1s of O in CH3O3S, bonded to S, and to Ru of the surface; counted from free MeSO3H's O bonded to S; its sort is unchecked against measurements", "r²SCAN": -1.03, "RPBE": -1.18, "PBEsol": -0.99}], "agreement": {"margin": 0.1, "all methods": {"on_each_member's_sign": {"agree": 2, "disagree": 0}, "on_each_pair's_order": {"agree": 1, "disagree": 0}}, "RPBE against r²SCAN": {"on_each_member's_sign": {"agree": 2, "disagree": 0}, "on_each_pair's_order": {"agree": 1, "disagree": 0}, "mean_difference": -0.11, "mean_absolute_difference_as_percent_of_the_mean_size": 6.3, "mean_absolute_difference_in_changes_between_members_as_percent_of_their_mean_size": 5.6}, "PBEsol against r²SCAN": {"on_each_member's_sign": {"agree": 2, "disagree": 0}, "on_each_pair's_order": {"agree": 1, "disagree": 0}, "mean_difference": 0.105, "mean_absolute_difference_as_percent_of_the_mean_size": 6.0, "mean_absolute_difference_in_changes_between_members_as_percent_of_their_mean_size": 9.0}}}, {"quantity": "shift from the substrate's own line, of a surface atom that the species has changed, in eV", "methods_and_checks": ["Plane-wave PAW DFT in VASP 6.6.1, as the difference of total energies with and without a core hole, corrected on a surface for the hole's periodic images. Each functional takes the same structure, which r²SCAN+rVV10 in our DFT code relaxed, mostly from a learned potential's proposal. Each element's binding energies are tied to one measured line, so the functionals' agreement on their size shows little, and it's their changes between members that test them. The runs have a frozen core, and on our test molecules r²SCAN's 2p shifts of Al, Si, P and S were on average 6 to 7% larger than all-electron PySCF's, by up to 0.6 eV, and some metals' were off by as large a share or more. A small shift whose initial- and final-state parts nearly cancel can be off by a larger one. A member with unlike atoms of an element gives the sort that its note names. Unless the quantity names an element, that atom can be of another element from one member to the next, as the one that binds comes first. Outside metals each face has its own zero, its vacuum level, so a change of binding energy between faces includes that of their potentials, and spectra wouldn't show it as it stands. Members can differ in their site and coverage, and their own records have the known errors."], "members": [{"member": "bare Ru(0001)", "note": "3d5/2 of surface Ru bonded to 9 Ru, and to O of the species; its sort is unchecked against measurements", "r²SCAN": -0.21, "RPBE": -0.2, "PBEsol": -0.17}, {"member": "Ru(0001), with a quarter layer of O in hcp hollows (2×2)", "note": "3d5/2 of surface Ru bonded to 9 Ru, and to O of the species; its sort is unchecked against measurements", "r²SCAN": -0.08, "RPBE": -0.08, "PBEsol": -0.06}], "agreement": {"margin": 0.1, "all methods": {"on_each_member's_sign": {"agree": 1, "disagree": 0, "too_close_to_tell": 1}, "on_each_pair's_order": {"agree": 1, "disagree": 0}}, "RPBE against r²SCAN": {"on_each_member's_sign": {"agree": 1, "disagree": 0, "too_close_to_tell": 1}, "on_each_pair's_order": {"agree": 1, "disagree": 0}, "mean_difference": 0.005, "mean_absolute_difference_as_percent_of_the_mean_size": 3.4, "mean_absolute_difference_in_changes_between_members_as_percent_of_their_mean_size": 7.7}, "PBEsol against r²SCAN": {"on_each_member's_sign": {"agree": 1, "disagree": 0, "too_close_to_tell": 1}, "on_each_pair's_order": {"agree": 1, "disagree": 0}, "mean_difference": 0.03, "mean_absolute_difference_as_percent_of_the_mean_size": 20.7, "mean_absolute_difference_in_changes_between_members_as_percent_of_their_mean_size": 15.4}}}]}